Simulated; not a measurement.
{"film": "amorphous ZrO₂", "guest": "K", "charge": "+1", "method": "Plane-wave PAW DFT in our DFT code, at Γ, in fixed periodic cells with one added atom of the guest. Many starts were proposed by a learned potential, and r²SCAN found every structure here, with a cutoff of 330 eV, coarse grids and a held total spin. Energies are single points at those structures, with a free spin and the program's search for lower electronic states, in r²SCAN, r²SCAN+rVV10 and PBEsol at 570 eV, and in HSE06 and DD-PBE0 at 510 eV. (The cutoffs are smooth, and the program's warnings quote their upper ends, 10% higher.) Another method may prefer another site, spin or path than r²SCAN's. DD-PBE0 is PBE0 with 1/ε∞ of exact exchange, here 0.22. A full shell with a wide gap was tested for a magnetic state only in r²SCAN. There is no spin–orbit coupling, and no thermal or zero-point term. A cell's highest filled and lowest empty Kohn–Sham levels are given where they lie at the guest, shifted for its images, which can put them outside the gap.", "cells": "The film is modelled by 6 periodic cells, with no surface, which were chosen from 12 for a low energy and a wide gap. First the learned potential PET-MAD-S 1.6 quenched them from the melt at a median rate of about 70 K/ps, with springs to keep hot anions from pairing. r²SCAN, in an earlier build of our DFT code, then aged each by keeping whichever of over 100 local disturbances lowered it, and r²SCAN+rVV10 relaxed it to zero stress. This record uses 3 of them.", "check_against_measurements": "This film and charge haven't been checked. In the method's main check, which it missed, singly charged ions' barriers in SiO₂ and As₂Se₃ were about a quarter too low. Six looser comparisons were from 56% too low to 31% too high, and four disputed or doubtful measurements were missed by factors of 2 to 9.", "known_errors": "Cells' barriers scatter by a median 21% of their mean. A missed chain leaves a barrier too high, and a missed site too low. Searched twice as hard from another seed, 11 barriers under 2.8 eV moved by a mean of 7% (37% at worst). Higher ones are usually too high: 11 moved by a mean of 12% (39% at worst), mostly downwards. The RPA, at r²SCAN's structures, differed from 113 full shells' barriers by a mean of 4%, and VASP's r²SCAN from 14 barriers by 1%. In cells four times as large, 9 barriers at charge +1 moved by a mean of 1.4%, and 3 other saddles weren't found again. Real films have rarer and deeper traps, and other defects, than a few small cells do.", "film_alone": {"atoms_in_a_cell": {"O": 72, "Zr": 36}, "density_g_per_cm3": 5.51, "r²SCAN_permittivity_at_Γ_as_a_median_of_three_cells": {"static": 21.48, "optical": 4.61}, "gap_at_Γ_eV": {"r²SCAN": 4.1, "r²SCAN+rVV10": 4.09, "PBEsol": 3.59, "HSE06": 5.17, "DD-PBE0": 5.66}}, "definitions": "A cell's barrier is the highest top on the lowest chain of hops found that takes the guest from its lowest site to a site at least 10 Å away, and counts from the lowest site. The search, in r²SCAN, pulled the guest from the low sites in many directions, ran elastic bands between some of them, converged the saddles that mattered, and relaxed to both sides of each. The other methods were run only at the first site and r²SCAN's one or two highest tops, so they can miss their own highest. It's that atom's own barrier, with no field and no other defect. The charge is the whole cell's, and the barrier has no correction for its images. The film's strain energy is that of its atoms as they stand, with the guest taken away, over the untouched film. Its lasting change compares the last site with the first, each emptied and relaxed. Two of the film's atoms count as bonded up to 0.33 Å over their covalent radii's sum, unless both are Si, Ge, B or P and they share two or more N, O or C neighbours. A bond is listed as broken or made only if their distance also changes by over 0.5 Å, and a metal's contacts with metals, Si or Ge aren't listed.", "this_charge's_mean_energy_over_the_stablest_at_mid-gap_eV": {"r²SCAN": 0.0, "HSE06": 0.0}, "mean_barrier_eV": {"r²SCAN": 3.73, "r²SCAN+rVV10": 3.75, "PBEsol": 3.43, "HSE06": 3.6, "DD-PBE0": 3.62}, "methods_spread_percent_of_r²SCAN's": 9, "methods_agree_on_the_cells'_order": true, "rates": {"about": "log₁₀ of the rate a second of such a move, from each method's mean barrier, with an assumed prefactor of 10¹³ a second, no field, and the film and the charge unchanged. An error of 0.2 eV is 1.5 powers of ten at 400 °C.", "100 °C": {"r²SCAN": -37.4, "r²SCAN+rVV10": -37.6, "PBEsol": -33.3, "HSE06": -35.6, "DD-PBE0": -35.9, "r²SCAN's_slowest_and_fastest_cells": [-48.9, -30.7]}, "400 °C": {"r²SCAN": -14.9, "r²SCAN+rVV10": -15.1, "PBEsol": -12.7, "HSE06": -14.0, "DD-PBE0": -14.1, "r²SCAN's_slowest_and_fastest_cells": [-21.3, -11.2]}}, "by_cell": {"cell 1": {"search": "9 paths that a learned potential proposed, 414 pulls and 22 bands met 100 sites and 50 converged saddles, in 14,165 force calls, of which the last 4,798 gained little or nothing.", "barrier_eV": {"r²SCAN": 3.24, "r²SCAN+rVV10": 3.28, "PBEsol": 2.96, "HSE06": 3.03, "DD-PBE0": 3.05, "RPA on r²SCAN's orbitals, at Γ only, with a screening cutoff of 400 eV": 3.22}, "r²SCAN": {"lowest_site": {"film's_bonds_changed": "none", "neighbours_Å": "O 2.40, O 2.44, O 2.45, O 2.47, O 2.48, O 2.60, O 2.82", "guest's_Bader_charge_e": 0.78, "cell's_moment_μB": 0, "film's_strain_energy_eV": 0.76, "atoms_within_3.6_Å_of_the_guest_xyz": "O -1.08 1.86 -1.05; O 1.50 -1.61 1.05; O -1.64 -1.81 -0.03; O -1.76 0.55 1.64; O -0.39 -0.35 -2.43; O 2.04 0.94 1.30; O 2.13 1.32 -1.30; Zr 2.93 -0.55 0.04; Zr -2.14 2.43 0.63; Zr 0.70 2.99 -1.26; Zr -0.09 -3.33 0.30; O 0.57 -2.89 -1.64; O 2.57 -1.13 -1.86; Zr -2.39 0.41 -2.35; Zr -2.53 -1.42 1.86; Zr 1.85 -0.51 2.86; Zr 1.54 0.34 -3.09"}, "highest_top": {"distance_from_the_lowest_site_Å": 8.4, "film's_bonds_changed_since_then": {"broken": {"Zr–O": 8}, "made": {"Zr–O": 5}}, "neighbours_Å": "O 2.28, O 2.32, O 2.43, O 2.48, O 2.53", "guest's_Bader_charge_e": 0.79, "cell's_moment_μB": 0, "film's_strain_energy_eV": 4.24, "atoms_within_3.6_Å_of_the_guest_xyz": "O 0.38 -0.41 -2.21; O -1.91 -1.21 -0.53; O -0.32 -1.27 2.05; O 1.47 1.49 1.34; O -1.22 1.82 1.26; Zr -1.05 0.51 2.72; O -1.58 1.92 -2.19; Zr 2.21 2.48 -0.30; Zr 0.22 1.40 -3.03; Zr 2.41 -0.87 -2.23; O 2.31 1.27 -2.22; O 1.98 -2.63 -1.17; O 2.65 -1.77 1.49; O 0.66 3.09 -1.63"}, "hops": [{"top_eV": 2.53, "neighbours_at_the_top_Å": "O 2.40, O 2.47, O 2.48, O 2.49, O 2.57, O 2.66, O 2.84", "next_site_eV": 2.11, "neighbours_there_Å": "O 2.39, O 2.48, O 2.48, O 2.48, O 2.57, O 2.73, O 2.86", "guest_moves_Å": 0.4, "film's_largest_move_Å": 2.7, "lesser_sites_passed": 1}, {"top_eV": 3.21, "neighbours_at_the_top_Å": "O 2.31, O 2.47, O 2.47, O 2.57, O 2.57, O 2.71, O 2.71, O 2.74, O 2.96", "next_site_eV": 1.52, "neighbours_there_Å": "O 2.34, O 2.41, O 2.46, O 2.55, O 2.69, O 2.70, O 2.77, O 2.87, Zr 2.91", "guest_moves_Å": 4.2, "film's_largest_move_Å": 2.6, "lesser_sites_passed": 6}, {"top_eV": 2.88, "neighbours_at_the_top_Å": "O 2.26, O 2.27, O 2.44, O 2.47, O 2.59, O 2.89, O 2.91", "next_site_eV": 0.26, "neighbours_there_Å": "O 2.42, O 2.45, O 2.48, O 2.57, O 2.60, O 2.65, O 2.68", "guest_moves_Å": 3.3, "film's_largest_move_Å": 1.5, "lesser_sites_passed": 1}, {"top_eV": 1.66, "neighbours_at_the_top_Å": "O 2.31, O 2.34, O 2.45, O 2.50, O 2.59, Zr 2.79, O 2.84, Zr 2.94", "next_site_eV": 0.92, "neighbours_there_Å": "O 2.37, O 2.41, O 2.49, O 2.66, O 2.67, O 2.68, O 2.69, O 2.98, Zr 3.00, Zr 3.06, O 3.14", "guest_moves_Å": 3.7, "film's_largest_move_Å": 1.6, "lesser_sites_passed": 2}, {"top_eV": 3.24, "neighbours_at_the_top_Å": "O 2.28, O 2.32, O 2.43, O 2.48, O 2.53", "next_site_eV": 2.14, "neighbours_there_Å": "O 2.37, O 2.38, O 2.43, O 2.48, O 2.68, O 2.76, O 2.83, O 3.06", "guest_moves_Å": 4.6, "film's_largest_move_Å": 1.8, "lesser_sites_passed": 3}, {"top_eV": 2.96, "neighbours_at_the_top_Å": "O 2.37, O 2.41, O 2.49, O 2.54, O 2.55, O 2.62, O 2.97, Zr 2.99", "next_site_eV": 2.05, "neighbours_there_Å": "O 2.36, O 2.38, O 2.49, O 2.53, O 2.58, O 2.59, O 2.70, Zr 2.76, Zr 2.88, O 3.06, O 3.18", "guest_moves_Å": 0.6, "film's_largest_move_Å": 1.6, "lesser_sites_passed": 3}], "film's_bonds_changed_at_the_end": "none", "lasting_change_in_the_film_eV": 0.0}}, "cell 2": {"search": "4 paths that a learned potential proposed, 161 pulls and 23 bands met 56 sites and 22 converged saddles, in 8,305 force calls, of which the last 4,770 gained little or nothing.", "barrier_eV": {"r²SCAN": 4.59, "r²SCAN+rVV10": 4.62, "PBEsol": 4.16, "HSE06": 4.4, "DD-PBE0": 4.43}, "r²SCAN": {"lowest_site": {"film's_bonds_changed": "none", "neighbours_Å": "O 2.47, O 2.51, O 2.53, O 2.58, O 2.66, O 2.67, O 3.28", "guest's_Bader_charge_e": 0.81, "cell's_moment_μB": 0, "film's_strain_energy_eV": 0.51, "atoms_within_3.6_Å_of_the_guest_xyz": "O -1.64 -1.45 -1.13; O -0.79 2.18 0.96; O 0.69 -0.69 2.34; O 2.53 -0.47 -0.05; O 0.78 -0.58 -2.48; O 1.26 2.01 -1.23; O -3.09 -0.19 1.10; Zr -1.36 -0.80 -2.93; Zr 2.62 -0.36 2.04; Zr -0.04 3.40 -0.49; O 1.05 -2.98 -1.39; O 2.60 1.81 1.44; Zr -2.36 1.58 2.04; Zr 2.54 -1.59 -1.81; O -0.82 -3.36 0.87; Zr -2.68 -2.35 0.38"}, "highest_top": {"distance_from_the_lowest_site_Å": 2.2, "film's_bonds_changed_since_then": {"broken": {"Zr–O": 4}, "made": {"Zr–O": 3}}, "neighbours_Å": "O 2.31, O 2.43, O 2.43, O 2.69, O 2.97, O 2.98, O 3.01, O 3.03, O 3.15", "guest's_Bader_charge_e": 0.79, "cell's_moment_μB": 0, "film's_strain_energy_eV": 3.7, "atoms_within_3.6_Å_of_the_guest_xyz": "O 0.08 -2.16 0.80; O 2.21 0.98 -0.19; O -2.08 0.17 -1.24; O 1.07 0.45 2.43; Zr 1.38 2.29 1.27; O 0.86 0.61 -2.77; O 1.93 -1.70 -1.49; O -0.63 2.20 1.96; Zr -1.06 0.95 -2.67; O -2.05 -0.39 2.20; Zr 2.05 -2.27 0.53; O 0.19 3.12 -0.37; Zr -3.12 0.15 0.52"}, "hops": [{"top_eV": 4.59, "neighbours_at_the_top_Å": "O 2.31, O 2.43, O 2.43, O 2.69, O 2.97, O 2.98, O 3.01, O 3.03, O 3.15", "next_site_eV": 4.03, "neighbours_there_Å": "O 2.35, O 2.39, O 2.41, O 2.68, O 2.73, O 2.89, O 2.95, O 3.20", "guest_moves_Å": 2.3, "film's_largest_move_Å": 2.4}, {"top_eV": 4.35, "neighbours_at_the_top_Å": "O 2.36, O 2.38, O 2.40, O 2.63, O 2.82, Zr 2.84, O 2.95, O 3.02, O 3.11", "next_site_eV": 0.97, "neighbours_there_Å": "O 2.38, O 2.39, O 2.48, O 2.52, O 2.53, O 2.70", "guest_moves_Å": 3.0, "film's_largest_move_Å": 1.8, "lesser_sites_passed": 5}, {"top_eV": 3.9, "neighbours_at_the_top_Å": "O 2.34, O 2.45, O 2.53, O 2.69, O 2.83, O 2.86, O 2.89, O 2.91, O 2.92", "next_site_eV": 3.32, "neighbours_there_Å": "O 2.38, O 2.43, O 2.52, O 2.60, O 2.73, O 2.80, O 2.86, O 2.92, Zr 2.95, O 3.12, O 3.21", "guest_moves_Å": 2.8, "film's_largest_move_Å": 1.9}, {"top_eV": 3.82, "neighbours_at_the_top_Å": "O 2.39, O 2.47, O 2.50, O 2.51, O 2.62, O 2.70, O 2.79, O 2.90, O 2.90, Zr 2.91", "next_site_eV": 1.66, "neighbours_there_Å": "O 2.40, O 2.48, O 2.52, O 2.56, O 2.61, O 2.62, O 2.72, Zr 2.96, O 3.02, O 3.08", "guest_moves_Å": 0.4, "film's_largest_move_Å": 2.0}, {"top_eV": 2.25, "neighbours_at_the_top_Å": "O 2.37, O 2.38, O 2.55, O 2.65, O 2.72, O 2.73, O 3.14, O 3.17", "next_site_eV": 1.12, "neighbours_there_Å": "O 2.40, O 2.42, O 2.59, O 2.67, O 2.69, O 2.77, O 2.79, O 2.84, Zr 2.93, O 2.98", "guest_moves_Å": 3.4, "film's_largest_move_Å": 0.4}, {"top_eV": 3.87, "neighbours_at_the_top_Å": "O 2.46, O 2.62, O 2.63, O 2.68, O 2.71, O 2.77, Zr 2.90, O 3.00, O 3.05, O 3.06", "next_site_eV": 1.79, "neighbours_there_Å": "O 2.32, O 2.42, O 2.46, O 2.54, O 2.57, O 2.61, O 2.94", "guest_moves_Å": 3.1, "film's_largest_move_Å": 3.1, "lesser_sites_passed": 1}], "film's_bonds_changed_at_the_end": {"broken": {"Zr–O": 6}, "made": {"Zr–O": 7}}, "lasting_change_in_the_film_eV": 2.07}}, "cell 3": {"search": "12 paths that a learned potential proposed, 297 pulls and 26 bands met 72 sites and 37 converged saddles, in 10,015 force calls, of which the last 5,017 gained little or nothing.", "barrier_eV": {"r²SCAN": 3.36, "r²SCAN+rVV10": 3.36, "PBEsol": 3.16, "HSE06": 3.37, "DD-PBE0": 3.37}, "r²SCAN": {"lowest_site": {"film's_bonds_changed": "none", "neighbours_Å": "O 2.43, O 2.46, O 2.47, O 2.63, O 2.79, O 2.85, O 2.87", "guest's_Bader_charge_e": 0.8, "cell's_moment_μB": 0, "film's_strain_energy_eV": 0.56, "atoms_within_3.6_Å_of_the_guest_xyz": "O -0.75 0.94 2.11; O -0.53 -2.38 0.24; O -0.76 -0.79 -2.21; O 2.34 0.69 1.00; O -1.85 2.09 -0.09; O 0.87 2.71 -0.16; O 2.29 -1.59 -0.63; Zr -2.09 -2.02 -1.26; Zr 0.95 2.15 2.15; Zr 2.60 1.66 -0.91; O 0.83 1.88 -2.69; Zr -0.75 2.93 -1.58; O -3.35 -0.30 -0.92; Zr 1.21 -3.31 -0.28"}, "highest_top": {"distance_from_the_lowest_site_Å": 2.6, "film's_bonds_changed_since_then": {"broken": {"Zr–O": 2}, "made": {"Zr–O": 1}}, "neighbours_Å": "O 2.40, O 2.50, O 2.57, O 2.67, Zr 2.69, O 2.74, O 2.86, O 2.93, O 3.21", "guest's_Bader_charge_e": 0.78, "cell's_moment_μB": 0, "film's_strain_energy_eV": 2.67, "atoms_within_3.6_Å_of_the_guest_xyz": "O -2.31 0.12 0.63; O -0.52 2.32 -0.77; O 1.80 -1.69 -0.72; O -0.11 1.97 1.80; Zr 0.29 -2.63 0.46; O -1.31 -2.25 -0.84; O 2.50 1.34 -0.32; O -0.93 -1.83 2.09; Zr 2.29 -0.14 -1.90; Zr -2.03 2.08 0.66; Zr 1.12 2.80 0.48; O 1.02 1.26 -2.77; O 1.54 -2.24 2.05"}, "hops": [{"top_eV": 3.36, "neighbours_at_the_top_Å": "O 2.40, O 2.50, O 2.57, O 2.67, Zr 2.69, O 2.74, O 2.86, O 2.93, O 3.21", "next_site_eV": 1.28, "neighbours_there_Å": "O 2.42, O 2.44, O 2.48, O 2.49, O 2.58, O 2.68, O 2.79, O 2.93", "guest_moves_Å": 4.5, "film's_largest_move_Å": 0.4}, {"top_eV": 2.75, "neighbours_at_the_top_Å": "O 2.45, O 2.46, O 2.52, O 2.55, O 2.57, O 2.57, O 2.87, Zr 2.92, O 2.97, O 3.25", "next_site_eV": 1.84, "neighbours_there_Å": "O 2.40, O 2.43, O 2.50, O 2.62, O 2.69, O 2.71, O 2.78, O 3.12", "guest_moves_Å": 0.4, "film's_largest_move_Å": 1.7}, {"top_eV": 2.48, "neighbours_at_the_top_Å": "O 2.24, O 2.28, O 2.40, O 2.48, O 2.73, O 3.01", "next_site_eV": 1.01, "neighbours_there_Å": "O 2.46, O 2.53, O 2.56, O 2.62, O 2.66, O 2.67, O 2.76, O 3.21", "guest_moves_Å": 3.3, "film's_largest_move_Å": 0.4}, {"top_eV": 2.82, "neighbours_at_the_top_Å": "O 2.45, O 2.48, O 2.52, O 2.55, O 2.58, O 2.65, O 2.88, Zr 2.95, O 3.01", "next_site_eV": 1.29, "neighbours_there_Å": "O 2.43, O 2.44, O 2.50, O 2.53, O 2.55, O 2.97, O 3.09, O 3.21", "guest_moves_Å": 1.4, "film's_largest_move_Å": 1.6, "lesser_sites_passed": 2}, {"top_eV": 1.72, "neighbours_at_the_top_Å": "O 2.42, O 2.43, O 2.51, O 2.52, O 2.54, O 2.75, Zr 2.92, O 3.20", "next_site_eV": 0.99, "neighbours_there_Å": "O 2.40, O 2.42, O 2.45, O 2.52, O 2.55, O 2.58, Zr 2.85", "guest_moves_Å": 0.3, "film's_largest_move_Å": 1.4}, {"top_eV": 1.73, "neighbours_at_the_top_Å": "O 2.27, O 2.40, O 2.42, O 2.64, O 2.75, O 2.77, Zr 2.79, O 2.84", "next_site_eV": 0.35, "neighbours_there_Å": "O 2.41, O 2.42, O 2.45, O 2.48, O 2.51, O 2.69, Zr 2.87, O 3.01", "guest_moves_Å": 4.0, "film's_largest_move_Å": 1.1, "lesser_sites_passed": 2}], "film's_bonds_changed_at_the_end": {"broken": {"Zr–O": 12}, "made": {"Zr–O": 11}}, "lasting_change_in_the_film_eV": 0.12}}}, "doubts": ["Some of these results are doubtful; see the notes after them."], "notes_on_the_results": {"doubts": ["In cell 2 the guest leaves the film damaged, so a lower way probably exists, which may be a collective one."]}, "run_times": ["further relaxations at one charge, in r²SCAN at the searches' cutoff, in our DFT code, 3 runs (109 atoms): 800 to 1,002 s each on 8 vCPUs (AMD EPYC).", "a stretch of the search for hops, in r²SCAN at the searches' cutoff, in our DFT code, 11 runs (109 atoms): 1,271 to 7,522 s each on 8 vCPUs (AMD EPYC).", "searches for saddles and their ends with a learned potential, and not DFT, 6 runs (109 atoms): 383 to 600 s each on one shared H100.", "saddles from proposed paths, in r²SCAN at the searches' cutoff, in our DFT code, 3 runs (109 atoms): 2,156 to 7,925 s each on 8 vCPUs (AMD EPYC, Intel Xeon).", "bands that could complete a lower chain, in r²SCAN at the searches' cutoff, in our DFT code, 4 runs (109 atoms): 35 to 47 s each on one H100.", "a stretch of the search for hops, in r²SCAN at the searches' cutoff, in our DFT code (109 atoms): 463 s on one H100.", "single points in r²SCAN, with the search for lower states, in our DFT code, 11 runs (108 to 109 atoms): 63 to 915 s each on 8 vCPUs (AMD EPYC, AMD EPYC 9755, Intel Xeon).", "single points in r²SCAN, then r²SCAN+rVV10, then PBEsol, with the search for lower states, in our DFT code, 7 runs (109 atoms): 79 to 260 s each on 8 vCPUs (AMD EPYC, AMD EPYC 9755).", "single points in HSE06, then DD-PBE0, with the search for lower states, in our DFT code, 4 runs (109 atoms): 14 to 16 s each on one H200.", "single points in HSE06, then DD-PBE0, with the search for lower states, in our DFT code, 2 runs (109 atoms): 171 to 468 s each on 16 vCPUs (AMD EPYC, Intel Xeon).", "single points in HSE06, then DD-PBE0, with the search for lower states, in our DFT code (109 atoms): 16 s on one H100.", "relaxations of the film with the guest taken out, in r²SCAN at the searches' cutoff, in our DFT code, 3 runs (108 atoms): 105 to 259 s each on 4 vCPUs (AMD EPYC, AMD EPYC 9755, Intel Xeon).", "single point with r²SCAN, then the RPA, in our DFT code, 3 runs (109 atoms): 37 to 45 s each on one H100."]}